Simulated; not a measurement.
{"formula": "W4Cr3", "space_group": "P6/mmm", "property": "Bader charges", "method": {"name": "r²SCAN, with Bader's analysis of the density", "program": "our DFT code", "known_error": "In our tests on over 100 crystals, our DFT code's and VASP's mean charges of an element differed by 0.01 e in the median, and by about 0.3 e at most, in perchlorates, where our DFT code's match a calculation with all the electrons."}, "notes": ["Sites are numbered by element in the order of the structure's list, and are given only where an element's atoms differ by 0.05 e or more.", "A Bader charge is not an oxidation state: in a salt it's usually smaller, and in an alloy it also counts how the atoms share the space.", "Our own script averages the atoms' charges, and gives any maximum of the density on a bond between two like atoms of a non-metal or metalloid to those atoms.", "Electrons between the atoms, as in an electride, count as an atom's unless the density has a maximum there.", "The values leave out spin–orbit coupling.", "The remaining notes are on the crystal's structure and ground state.", "r²SCAN puts the magnetic metals Cr, Fe and Co too low in energy beside many of their compounds, so one that has been made can seem unstable, most of all where that element is among its competing phases."], "caution": "The crystal's structure or ground state is in some doubt; see the notes after the results.", "values": {"mean_charges_e": {"W": -0.08, "Cr": 0.11}, "charges_of_unlike_sites_e": {"W1": -0.03, "W2": -0.14}, "mean_basin_volumes_Å3": {"W": 16.4, "Cr": 11.0}}, "structure": {"cell": {"a": 4.79, "c": 4.962}, "sites": [["W", "2c", "1/3", "2/3", 0], ["W", "2e", 0, 0, 0.2482], ["Cr", "3g", 0.5, 0, 0.5]], "relaxed_in": "r²SCAN", "starting_structure": "a calculated one from the Alexandria database"}, "ground_state": {"method": "r²SCAN", "program": "our DFT code", "energy_above_hull_meV_per_atom": 214, "magnetic_order": "none"}, "notes_on_the_results": {"notes": ["The remaining notes are on the crystal's structure and ground state.", "Spin–orbit coupling takes the ground state's density of states at the Fermi level from 1.08 to 0.65 per eV per atom. So large a change may come from a sharp peak, and is then unreliable."]}, "run_times": {"this_property": ["Our DFT code, r²SCAN single point with Bader charges (7 atoms, 1,210 k-points): 26 s on 4 vCPUs (AMD EPYC)."]}}